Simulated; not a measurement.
{"formula": "C10H10Cl2N2O2", "space_group": "P2_1", "property": "effective masses", "method": {"name": "r²SCAN+rVV10 without spin–orbit coupling or phonons, as the bare bands' conductivity masses, averaged over each edge's carriers at 300 K", "program": "The DFT code and BoltzTraP2 26.3.1"}, "notes": ["A carrier's mass is the harmonic mean over directions.", "The distance to the next band is the least at one k-point, among the states within 0.1 eV of the edge.", "Values are capped at 50 mₑ. A heavier mass is only rough, and the interpolation's noise can make it far too light.", "Coordinates of k are in the reciprocal axes of the conventional cell.", "The remaining notes are on the crystal's structure and ground state.", "In a crystal of molecules, the gap in r²SCAN+rVV10 was typically 35 to 45% narrower than by G₀W₀ in our tests."], "values": {"electron_mass_mₑ": 9.6, "electron_masses_by_direction_mₑ": {"along a": 4.2, "along b": 15, "along c": "over 50"}, "electron_density_of_states_mass_mₑ": 9.4, "effective_density_of_conduction_states_at_300_K_per_cm3": 7.2e+20, "conduction_bottom_at": "near k = (0.5, 0.29, −0.25)", "distance_to_the_next_conduction_band_eV": 0.0, "hole_mass_mₑ": 4.2, "hole_masses_by_direction_mₑ": {"along a": 1.4, "along b": "over 50", "along c": "over 50"}, "hole_density_of_states_mass_mₑ": 8.9, "effective_density_of_valence_states_at_300_K_per_cm3": 6.7e+20, "valence_top_at": "zone-boundary point k = (0.5, 0.5, 0)", "distance_to_the_next_valence_band_eV": 0.0}, "structure": {"cell": {"a": 4.441, "b": 9.26, "c": 13.35, "beta": 91.49}, "sites": [["C", "2a", 0.0031, 0, 0.2229], ["C", "2a", 0.0278, 0.0266, 0.7811], ["C", "2a", 0.0257, 0.0194, 0.3347], ["C", "2a", 0.0574, 0.0796, 0.684], ["C", "2a", 0.103, 0.5156, 0.3945], ["C", "2a", 0.1672, 0.4122, 0.2004], ["C", "2a", 0.2207, 0.8509, 0.1014], ["C", "2a", 0.2921, 0.3996, 0.3759], ["C", "2a", 0.3284, 0.3488, 0.2791], ["C", "2a", 0.4424, 0.7372, 0.0824], ["H", "2a", 0.0389, 0.4206, 0.6269], ["H", "2a", 0.057, 0.0984, 0.1819], ["H", "2a", 0.077, 0.5546, 0.4702], ["H", "2a", 0.1249, 0.6062, 0.643], ["H", "2a", 0.1755, 0.0361, 0.9308], ["H", "2a", 0.2102, 0.168, 0.6702], ["H", "2a", 0.1902, 0.373, 0.1245], ["H", "2a", 0.2198, 0.4628, 0.8018], ["H", "2a", 0.2541, 0.0482, 0.3594], ["H", "2a", 0.482, 0.2606, 0.2651], ["O", "2a", 0.0544, 0.9024, 0.0367], ["O", "2a", 0.2209, 0.8897, 0.1974], ["N", "2a", 0.1916, 0.0846, 0.8621], ["N", "2a", 0.3871, 0.1874, 0.8469], ["Cl", "2a", 0.4444, 0.6723, 0.9601], ["Cl", "2a", 0.4824, 0.3152, 0.4754]], "relaxed_in": "r²SCAN+rVV10", "starting_structure": "a measured one from the Crystallography Open Database"}, "ground_state": {"method": "r²SCAN+rVV10", "program": "dft", "energy_above_hull_meV_per_atom": 334, "magnetic_order": "none"}, "notes_on_the_results": {"notes": ["Electrons, whose edge lies at a point near k = (0.5, 0.29, −0.25): 4.17 mₑ along a, 14.9 along b and 240 along c, with a harmonic mean of 9.64. Their density-of-states mass, with all bands and valleys, is 9.35 mₑ. At the edge's own wavevector, the next band lies 0.06 eV higher. Among the states within 0.1 eV of the edge, that vertical distance falls to zero.", "The valence band comes within 0.02 eV of its top at a point near k = (0.5, 0.29, −0.25) too.", "Holes, whose edge lies at the zone-boundary point k = (0.5, 0.5, 0): 1.44 mₑ along a, 100 along b and 110 along c, with a harmonic mean of 4.21. Their band comes within 0.02 eV of that edge at a point near k = (0.5, 0.29, −0.25), where the gap counts as direct. Their density-of-states mass, with all bands and valleys, is 8.95 mₑ. Two bands meet at the edge, to within 5 meV."], "on_the_method": {"known_error": "We have no test on crystals of molecules or on bands as narrow as its electrons' and holes', whose masses depend strongly on the functional, and whose real carriers often hop as small polarons."}}, "run_times": {"this_property": ["r²SCAN+rVV10 single point with band energies, 6 runs (52 atoms, 20 k-points): from 12 s (bands at 1 k-point) to 4.0 min (bands at 320 k-points) on 16 vCPUs, summing to 9.0 min.", "BoltzTraP2, band interpolation and Boltzmann transport (52 atoms, 4 bands, 411 irreducible k-points): 3 s on 4 vCPUs (AMD EPYC).", "Together these used 2.4 vCPU-hours."]}}